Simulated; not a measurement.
{"formula": "Ba3YFe2O8", "space_group": "P-3m1", "property": "magnetic moments under pressure", "method": {"name": "r²SCAN+U (U = 2.5 eV on Fe), from cells of slightly less and more volume with the shape and atoms relaxed, at 0 K", "program": "dft", "known_error": "In our tests of r²SCAN on three strongly magnetic metals, the net moment's fall with pressure was within 12% of the measured one in two of them, but three times too small in YFe₂, and in 29 crystals whose d ln m/d ln V was 1 or more, another meta-GGA found no magnetic order in half, and typically differed by a factor of two in the rest."}, "notes": ["The remaining notes are on the crystal's structure and ground state.", "r²SCAN+U can choose the wrong magnetic order, or give one to a crystal that really has none."], "caution": "Some of these results are doubtful; see the notes after them.", "values": {"log_moment_slope_with_log_volume": 0.04, "hydrostatic_bulk_modulus_GPa": 83.5}, "structure": {"cell": {"a": 5.952, "c": 7.536}, "sites": [["Ba", "1a", 0, 0, 0], ["Ba", "2d", "1/3", "2/3", 0.3442], ["Y", "1b", 0, 0, 0.5], ["Fe", "2d", "1/3", "2/3", 0.7875], ["O", "2d", "1/3", "2/3", 0.0231], ["O", "6i", 0.1698, 0.8302, 0.6824]], "relaxed_in": "r²SCAN+U (U = 2.5 eV on Fe)", "starting_structure": "a calculated one from the Alexandria database"}, "ground_state": {"method": "r²SCAN+U", "program": "dft", "energy_above_hull_meV_per_atom": 84, "magnetic_order": "ferromagnetic", "kind_of_order_is_decided_in_this_method": false}, "notes_on_the_results": {"notes": ["With 2% less and more volume (steps of 0.02 in ln V), and the shape and atoms relaxed, in the same magnetic order, the pressure changes by +1.75 and −1.59 GPa, which is a bulk modulus of 83.5 GPa. Each 1% of volume changes a by 0.42% and c by 0.17%.", "The integral of the spin density's size, which is 0.66 μB per atom, changes by −0.04% when squeezed and by +0.12% when stretched, so d ln m/d ln V is 0.04. The net moment doesn't change.", "Its elastic constants didn't settle whether the structure is mechanically stable, and these results are for it with its symmetry kept.", "The remaining notes are on the crystal's structure and ground state.", "The magnetic order is undecided, since the lowest states are too close to rank with confidence.", "The gap depends on the order: in r²SCAN+U and on the same k-points, another state, with opposed spins and no net moment, has a gap of 0.26 eV.", "The Fe ions lie on a symmetry axis and, by a rough count from the net moment, may have their d level partly filled. Uniform strains that split it led to no clearly lower state, but no run started from a Jahn–Teller distortion that alternates from ion to ion. So r²SCAN+U could have missed a gap that needs such a distortion, or an order of the orbitals or charges.", "The ground state's Fermi level lies about 0.1 eV below a gap of about 2.6 eV, with 1 hole between them for every 14 atoms.", "The crystal comes out as a metal with its U, which suits insulators: a U favours moments, and an order of charges or orbitals that would open a gap can be missed."]}, "run_times": {"this_property": ["r²SCAN+U relaxation in a fixed cell, 7 runs (14 atoms, 525 k-points, spin-polarised): from 41 s (2 steps) to 92 s (5 steps) on 16 vCPUs (Intel Xeon), summing to 7.5 min."]}}